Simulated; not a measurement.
{"formula": "Rb4Ge(P2S6)2", "space_group": "C2/c", "property": "the gap in a hybrid made for molecules, with unscreened exchange at long range", "method": {"name": "a long-range corrected hybrid, starting from the crystal as relaxed in r²SCAN+rVV10", "program": "dft", "settings": {"hybrid": "CAM-B3LYP"}, "run_in": "CAM-B3LYP", "as_run": ["The DFT code calculated the crystal as relaxed in r²SCAN+rVV10, with no atom moved, in CAM-B3LYP, which has 19% exact exchange at short range and 65% at long range, with parameters fitted to molecules."], "in_general": "CAM-B3LYP (Yanai et al., 2004) and LC-ωPBE (Vydrov and Scuseria, 2006) lack a crystal's screening. Spin–orbit coupling and zero-point motion are left out. Allowing for those, in our tests CAM-B3LYP's gaps were 1 to 3 eV too wide in semiconductors and main-group oxides, and LC-ωPBE's 4 to 5, reaching 5 and 7 with partly filled d shells. CAM-B3LYP was within about 1 eV in alkali halides and alkaline-earth fluorides. The DFT code gives the levels and the moments. Our own scripts find the band edges, taking levels between the k-mesh's points from a like hybrid of shorter range."}, "notes": ["The DFT code calculated the crystal as relaxed in r²SCAN+rVV10, with no atom moved, in CAM-B3LYP, which has 19% exact exchange at short range and 65% at long range, with parameters fitted to molecules."], "values": {"band_gap_by_CAM-B3LYP_in_eV": 5.94}, "structure": {"cell": {"a": 12.175, "b": 7.989, "c": 23.532, "beta": 100.16}, "sites": [["Rb", "8f", 0.0913, 0.0756, 0.1874], ["Rb", "8f", 0.1873, 0.4783, 0.5479], ["Ge", "4e", 0, 0.5268, 0.25], ["P", "8f", 0.0913, 0.2959, 0.8726], ["P", "8f", 0.1483, 0.4357, 0.3843], ["S", "8f", 0.0442, 0.2997, 0.4204], ["S", "8f", 0.0693, 0.3414, 0.6809], ["S", "8f", 0.0705, 0.2141, 0.9484], ["S", "8f", 0.1425, 0.3686, 0.2936], ["S", "8f", 0.1843, 0.1656, 0.8267], ["S", "8f", 0.1938, 0.0624, 0.5779]], "relaxed_in": "r²SCAN+rVV10", "starting_structure": "a measured one from the Crystallography Open Database"}, "notes_on_the_results": {"notes": ["Band gap (CAM-B3LYP): 5.94 eV, indirect, from the zone-boundary point k = (0.5, 0.5, −0.5) to a point near k = (0, 0.08, 0). The least direct gap is 6.01 eV, at Γ. r²SCAN+rVV10's own gap is 2.44 eV, from a point near k = (0.48, 0, −0.48) to a point near k = (0, 0.08, 0), and its least direct gap is 2.46 eV. Here k is in the reciprocal axes of the conventional cell."]}, "run_times": {"this_calculation": ["CAM-B3LYP single point (42 atoms, 9 k-points): 6.4 min on 32 vCPUs (AMD EPYC).", "The DFT code, double-range-separated hybrid single point with band energies (42 atoms, 9 k-points, bands at 7 k-points): 4.9 min on 32 vCPUs (AMD EPYC).", "Together these used 6.0 vCPU-hours."]}}